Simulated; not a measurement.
{"property": "core-level binding energies and their shifts (XPS)", "surface": "Ir(111), with a quarter layer of O in fcc hollows (2×2)", "species": "SiH3 (silyl radical), after a reaction on the surface. It is split into Si (bonded to the surface's Ir and O), OH (with O from the slab, with no bond to the surface) and 2 × H (bonded to the surface's Ir). Within the adsorbate 3 Si–H bonds opened. Within the slab 3 Ir–O bonds opened.", "structure_from": "r²SCAN+rVV10 in our DFT code relaxed it, after a search with a learned potential. That search was for the whole adsorbate and met this product on the way, so other products may lie lower, and the barrier to it wasn't calculated. In that functional it lies at -6.19 eV from the clean slab and the free adsorbate.", "series": ["Core levels of the products of the adsorption of SiHx on Ir(111), with a quarter layer of O in fcc hollows (2×2), changing the number of H"], "slab": "The slab was cut from the bulk crystal, with 4 atomic layers. The lowest 2 are held at the bulk's places. Here its cell has 64 Ir, 4 O, Si and 3 H in all, on 1.02 nm², which makes 0.98 of the added species per nm².", "definition": "A binding energy is the energy that takes one electron out of that atom's core shell, with the other electrons relaxed and the nuclei held, as in the main line of an X-ray photoelectron spectrum (XPS). It counts from the Fermi level. For a shift from a gas, the clean face's work function is added. A shift is this line less the other, so that a positive one is a higher binding energy. Its initial-state part is the change in the depth of the shell's Kohn–Sham level without a hole, and its final-state part is the rest, which is negative where the hole is better screened. Satellites, multiplets and vibrations are left out.", "method": "Plane-wave PAW DFT in VASP 6.6.1, in r²SCAN, RPBE and PBEsol, all on that one structure, with a cutoff of 450 eV, real-space projectors, Gaussian smearing of 0.15 eV, a shifted 3×3 mesh, and the Coulomb kernel cut off across the vacuum. The PAW files are Ir, O, Si_GW and H. Each energy is the difference of two self-consistent total energies, with and without the hole (ΔSCF). The hole is spherical and has no spin, and the rest of the core is frozen. The runs have no spin. The electron goes to the Fermi level. Our own classical correction, for a charge and its mirror image with the calculated dipole, takes out the repulsion of the hole's periodic images. Charges are Bader's, from critic2, and count the hole's own. They're only a rough guide to a shift, since a hole makes its atom's basin swell, and the border between two atoms of one element moves easily. So a species' gain of Bader electrons overstates what the hole draws from the slab, most of all where its atom is bonded to the surface. A bond here is a distance within about 0.4 Å of the sum of two covalent radii. For H that is 0.3 Å, so a line's fragment may be named without an H that bridges to the surface.", "scale": "The calculation gives only differences, so each functional is made to match one measured line of each element, which no shift depends on: Si 2p3/2 at 107.1 eV in SiH4 gas (our estimate from the 107.3 eV that Ozaki et al., 2016 give for Si 2p, which we take for the doublet's centre); Ir 4f7/2 at 60.8 eV from the Fermi level in iridium (as given by the X-Ray Data Booklet); O 1s at 539.9 eV in H2O gas (as given by Ozaki et al., 2016).", "known_errors": "Our lab check was on faces of metals, clean and with atoms or small molecules. r²SCAN missed 19 measured shifts of the substrate's own top atoms by 0.07 eV on average, or 20% of their mean size (RPBE by 0.06 eV and PBEsol by 0.06 eV), and by 0.1 at most, and had the right sign in 15 of the 15 of 0.2 eV or more. It missed 34 binding energies by 0.20 eV on average, or 0.05% (RPBE by 0.26 eV and PBEsol by 0.27 eV), and by 0.7 at most. In a change of those from one species or surface to another it missed by 0.29 eV, or 23% of the changes' mean size. That met our own marks. It had no case like this one, with such a species on this sort of substrate, so these values' errors may be larger. On the molecules by which we chose the PAW files, r²SCAN's shifts differed on average from those of all-electron PySCF, whose whole core relaxes, by 0.18 eV for Si (7%; 6 molecules; 0.11 eV in the final-state part alone) and 0.03 eV for O (2%; 8 molecules; 0.05 eV in the final-state part alone). No all-electron calculation has tested the frozen core of Ir. In tests on Al, Cu or Ru, a line moved by 0.02 eV on average and 0.07 at most with the holes twice as far apart, at the same coverage (6 holes, in PBEsol); by 0.01 eV on average and 0.02 at most with a finer k-mesh (6 holes, in PBEsol); by 0.04 eV on average and 0.14 at most with a cutoff of 600 eV and exact projectors (6 holes, in r²SCAN). At the top of a tall species the holes' distance moved one by 0.11 eV. No thicker slab of a metal was tested. No shift of a surface species from a free molecule was checked against measurements, and such a one also has the error of the face's vacuum level. The lines are for this coverage, and include the field of the species in the other cells. In three PBEsol tests outside metals, a quarter of the coverage moved a line by 0.14 to 0.37 eV, or 14 to 27% of the species' change to the vacuum level. A line also depends on its structure: bonds 0.02 Å shorter moved one molecule's Hf 4f by 0.22 eV.", "substrate": {"about": "Its own lines are of a hole in a supercell of 64 atoms of the bulk crystal, at the slab's calculated lattice. The scales' crystals have lattices of their own, so even a pure metal's line can differ a little from the one that sets its scale.", "binding_energy_eV": {"Ir 4f7/2": {"r²SCAN": 60.81, "RPBE": 60.81, "PBEsol": 60.81}}, "clean_face's_work_function_eV": {"r²SCAN": 5.71, "RPBE": 5.47, "PBEsol": 5.73}, "work_function_with_the_species_in_r²SCAN_eV": 5.03}, "lines": [{"line": "Si 2p3/2", "atom": "Si1", "which_is": "Si, bonded to O and 3 Ir of the surface", "atoms_like_it_with_itself": 1, "bond_lengths_ang": {"surface O": [1.61], "surface Ir": [2.27, 2.31, 2.34]}, "height_over_the_clean_face's_outermost_heavy_atom_ang": 0.5, "binding_energy_eV": {"r²SCAN": 100.43, "RPBE": 100.42, "PBEsol": 100.47}, "shifts": [{"from": "free SiH4's Si bonded to 4 H", "eV": {"r²SCAN": -0.96, "RPBE": -1.21, "PBEsol": -0.9}, "initial-state_part_in_r²SCAN_eV": 2.63, "final-state_part_in_r²SCAN_eV": -3.59}], "in_r²SCAN": {"bader_charge_without_and_with_the_hole_e": [2.24, 1.13], "species'_gain_of_bader_electrons_with_the_hole": 2.11, "correction_for_the_hole's_images_already_included_eV": 0.0}}, {"line": "Ir 4f7/2", "atom": "Ir2", "which_is": "surface Ir bonded to H and 9 Ir, and to Si of the species", "atoms_like_it_with_itself": 2, "bond_lengths_ang": {"H": [1.6], "Ir": "2.69 to 2.84", "species Si": [2.31]}, "height_over_the_clean_face's_outermost_heavy_atom_ang": -1.1, "binding_energy_eV": {"r²SCAN": 60.68, "RPBE": 60.66, "PBEsol": 60.63}, "shifts": [{"from": "the substrate's own line", "eV": {"r²SCAN": -0.13, "RPBE": -0.15, "PBEsol": -0.18}, "initial-state_part_in_r²SCAN_eV": -0.42, "final-state_part_in_r²SCAN_eV": 0.29}], "in_r²SCAN": {"bader_charge_without_and_with_the_hole_e": [-0.4, -0.52], "range_of_the_like_atoms'_initial-state_shifts_from_this_one_eV": [0.0, 0.19], "correction_for_the_hole's_images_already_included_eV": 0.0}}, {"line": "O 1s", "atom": "O3", "which_is": "surface O bonded to H, and to Si of the species", "atoms_like_it_with_itself": 1, "bond_lengths_ang": {"H": [0.96], "species Si": [1.61]}, "height_over_the_clean_face's_outermost_heavy_atom_ang": 2.1, "binding_energy_eV": {"r²SCAN": 532.52, "RPBE": 532.49, "PBEsol": 532.52}, "in_r²SCAN": {"bader_charge_without_and_with_the_hole_e": [-1.44, -0.89], "correction_for_the_hole's_images_already_included_eV": -0.09}}, {"line": "Ir 4f7/2", "atom": "Ir4", "which_is": "surface Ir bonded to 9 Ir, and to Si of the species", "atoms_like_it_with_itself": 1, "bond_lengths_ang": {"Ir": "2.62 to 2.85", "species Si": [2.27]}, "height_over_the_clean_face's_outermost_heavy_atom_ang": -1.2, "binding_energy_eV": {"r²SCAN": 60.56, "RPBE": 60.54, "PBEsol": 60.53}, "shifts": [{"from": "the substrate's own line", "eV": {"r²SCAN": -0.25, "RPBE": -0.27, "PBEsol": -0.28}, "initial-state_part_in_r²SCAN_eV": -0.4, "final-state_part_in_r²SCAN_eV": 0.15}], "in_r²SCAN": {"bader_charge_without_and_with_the_hole_e": [-0.51, -0.61], "correction_for_the_hole's_images_already_included_eV": 0.0}}], "agreement_of_the_functionals": {"shifts_whose_sign_they_agree_on": 3, "shifts_whose_sign_they_disagree_on": 0, "their_mean_span": "0.13 eV, or 29% of the shifts' mean size"}, "clean_face's_top_atoms'_binding_energies_in_r²SCAN_eV": ["O bonded to 3 Ir, 0.0 Å deep: 530.22", "Ir bonded to O and 9 Ir, 1.2 Å deep: 60.71", "Ir bonded to 9 Ir, 1.3 Å deep: 60.08", "Ir bonded to 12 Ir, 3.4 Å deep: 60.88"], "structure": {"about": "In Å, with z along the outward normal. The atoms with lines are numbered, and the rest of the species and the slab's nearest atoms follow.", "cell_ang": [[10.844, 0.0, 0.0], [-5.422, 9.391, 0.0], [0.0, 0.0, 21.0]], "atoms": ["Si1 0.00 0.00 0.00", "Ir2 0.14 1.67 -1.59", "O3 0.02 0.05 1.61", "Ir4 -1.29 -0.78 -1.70", "H -0.48 -0.61 2.10", "H 0.15 2.09 -0.04", "H 2.00 -1.01 -0.05", "Ir 1.56 -0.78 -1.56", "Ir -2.55 -3.07 -1.75", "Ir -3.91 -0.72 -1.68", "Ir -2.58 0.06 -3.89", "Ir -1.22 -2.30 -3.92", "Ir -1.19 4.02 -1.68", "Ir 1.46 4.01 -1.67", "Ir -2.62 1.58 -1.68", "Ir 0.12 -3.12 -1.75", "Ir 0.13 0.04 -3.89", "Ir 2.89 1.61 -1.69", "Ir 1.48 2.37 -3.90", "Ir -1.21 2.38 -3.91", "O -2.58 3.20 -0.43", "O 2.85 3.22 -0.42"]}, "run_times": ["the ground state of a slab in VASP, in PBEsol and then RPBE and then r²SCAN (72 atoms): 4,811 s on 16 vCPUs (AMD EPYC).", "a core hole of a slab in VASP, in PBEsol and then RPBE and then r²SCAN, 4 runs (72 atoms): 1,381 to 1,992 s each on 16 vCPUs (AMD EPYC, Intel Xeon)."]}